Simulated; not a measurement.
{"formula": "Y5Pd2Ag", "space_group": "I4/mcm", "property": "Bader charges", "method": {"name": "r²SCAN, with Bader's analysis of the density", "program": "our DFT code", "known_error": "In our tests on over 100 crystals, our DFT code's and VASP's mean charges of an element differed by 0.01 e in the median, and by about 0.3 e at most, in perchlorates, where our DFT code's match a calculation with all the electrons."}, "notes": ["A Bader charge is not an oxidation state: in a salt it's usually smaller, and in an alloy it also counts how the atoms share the space.", "Our own script averages the atoms' charges, and gives any maximum of the density on a bond between two like atoms of a non-metal or metalloid to those atoms.", "Electrons between the atoms, as in an electride, count as an atom's unless the density has a maximum there."], "caution": "The crystal's structure or ground state is in some doubt; see the notes after the results.", "structure": {"cell": {"a": 7.814, "c": 13.311}, "sites": [["Y", "4c", 0, 0, 0], ["Y", "16l", 0.1607, 0.6607, 0.1417], ["Pd", "8h", 0.3665, 0.8665, 0], ["Ag", "4a", 0, 0, 0.25]], "relaxed_in": "r²SCAN", "starting_structure": "a calculated one from the Alexandria database"}, "values": {"mean_charges_e": {"Y": 1.38, "Pd": -2.24, "Ag": -2.29}, "mean_basin_volumes_Å3": {"Y": 19.5, "Pd": 32.3, "Ag": 39.7}, "electrons_outside_the_atoms_per_formula_unit": 0.12}, "ground_state": {"method": "r²SCAN", "program": "our DFT code", "energy_above_hull_meV_per_atom": 20, "magnetic_order": "ferromagnetic"}, "notes_on_the_results": {"notes": ["The density has maxima away from the nuclei, whose 0.12 electrons per formula unit belong to no atom.", "The remaining notes are on the crystal's structure and ground state.", "DFT often gives a metal weak moments that the real one lacks, so this one's may not be real."]}, "run_times": {"this_property": ["Our DFT code, r²SCAN single point with Bader charges (16 atoms, 245 k-points, spin-polarised): 2.0 min on 16 vCPUs (AMD EPYC)."]}}